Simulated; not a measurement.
{"series": "Conductors on both sides of about 10 Å of melt-quenched Ti2ON", "what_changes": "the conductor", "about": "These values are gathered from the members' own records, and the series may have further members that aren't given here. A pair of members is compared in the methods that have both. The methods disagree on it if two put it in opposite orders, each by more than any stated margin, and it's otherwise too close to tell if one is within that margin. Signs are counted likewise. A percentage is null where the mean size is within the margin. Agreement between methods doesn't show that they're right.", "quantities": [{"quantity": "the specific resistance at 300 K, in fΩ m²", "methods_and_checks": ["Landauer transmission at zero bias between perfect leads, by plane-wave DFT, with every method on one structure. The value is 1/G − (1/G₁ + 1/G₂)/2, where G₁ and G₂ are the ballistic conductances of the two leads alone. Each quenched film is another random sample. In our first ten, a film's three samples spanned a median 19% in resistance, and 5% (but up to 42%) in rigid work. So a difference of that size between members may be chance, however well the methods agree on it. This method missed its lab check. On sharp joins of 27 pairs of elemental metals, the main method differed from the resistances measured in cold, mostly sputtered multilayers by a factor of 1.8 on average, with 16 too high, and several off by over threefold. A magnet counted by a quarter of the sum of its two spins' resistances. Without the 4 pairs that mix most in those samples the mean factor was 1.6. Where two pairs' measurements differ by over 75%, it ordered them rightly 83% of the time. Through a layer of h-BN it was many orders of magnitude under the one measurement, whose transferred sheet may not have been in clean contact. We found no usable measurement for a conducting liner, a residue or a compound's join."], "members": [{"member": "Cu(111)", "note": "The film is disordered, apart from any layering: in its most ordered slice of 16 heavy atoms, the strongest Bragg peak off the normal has 0.82 of a lattice's amplitude, against 0.69 for random places. Of its 17 O atoms, the lower lead bonds to none and the upper to none. Of its 17 N atoms, the lower lead bonds to none and the upper to 2. r²SCAN's resistance is with spin, and with moments of up to 0.7 μB at or near the film. Without spin the same structure has 3.58 fΩ m² (11% less). PBEsol and LDA lost those moments, which may be an artefact of r²SCAN, so the value without spin is the one to compare across methods. In PBEsol and LDA: some or all of the moments that the run started with faded. The largest moment between the leads is 0.7 μB in r²SCAN, 0.0 μB in PBEsol and 0.0 μB in LDA. Other samples, in r²SCAN: 4.15 (0.58 J/m² higher) and 5.11 (0.71 J/m² higher).", "r²SCAN": 4.04, "PBEsol": 3.4, "LDA": 3.38}, {"member": "Ir(111)", "note": "The film is disordered, apart from any layering: in its most ordered slice of 16 heavy atoms, the strongest Bragg peak off the normal has 0.77 of a lattice's amplitude, against 0.68 for random places. Of its 17 O atoms, the lower lead bonds to none and the upper to none. Of its 17 N atoms, the lower lead bonds to 2 and the upper to 1. r²SCAN's resistance is with spin, and with moments of up to 0.3 μB at or near the film. Without spin the same structure has 5.63 fΩ m² (19% less). PBEsol and LDA lost those moments, which may be an artefact of r²SCAN, so the value without spin is the one to compare across methods. In PBEsol and LDA: some or all of the moments that the run started with faded. The largest moment between the leads is 0.3 μB in r²SCAN, 0.0 μB in PBEsol and 0.0 μB in LDA. Other samples, in r²SCAN: 6.12 (0.03 J/m² higher, and with no moments) and 7.32 (0.03 J/m² higher).", "r²SCAN": 6.98, "PBEsol": 5.09, "LDA": 5.01}, {"member": "Mo(110)", "note": "The film is disordered, apart from any layering: in its most ordered slice of 16 heavy atoms, the strongest Bragg peak off the normal has 0.83 of a lattice's amplitude, against 0.69 for random places. Of its 19 O atoms, the lower lead bonds to 1 and the upper to 4. Of its 19 N atoms, the lower lead bonds to 3 and the upper to 1. r²SCAN's resistance is with spin, and with moments of up to 0.5 μB at or near the film. Without spin the same structure has 4.09 fΩ m² (2% less). PBEsol and LDA lost those moments, which may be an artefact of r²SCAN, so the value without spin is the one to compare across methods. In PBEsol and LDA: some or all of the moments that the run started with faded. The largest moment between the leads is 0.5 μB in r²SCAN, 0.0 μB in PBEsol and 0.0 μB in LDA. Other samples, in r²SCAN: 5.23 (0.71 J/m² higher) and 4.32 (0.72 J/m² higher).", "r²SCAN": 4.19, "PBEsol": 3.77, "LDA": 3.71}, {"member": "NiAl(110)", "note": "The film is disordered, apart from any layering: in its most ordered slice of 16 heavy atoms, the strongest Bragg peak off the normal has 0.82 of a lattice's amplitude, against 0.73 for random places. Of its 21 O atoms, the lower lead bonds to 1 and the upper to none. Of its 21 N atoms, the lower lead bonds to 1 and the upper to 2. r²SCAN's resistance is with spin, and with moments of up to 0.6 μB at or near the film. Without spin the same structure has 4.19 fΩ m² (4% less). PBEsol and LDA lost those moments, which may be an artefact of r²SCAN, so the value without spin is the one to compare across methods. In PBEsol and LDA: some or all of the moments that the run started with faded. The largest moment between the leads is 0.6 μB in r²SCAN, 0.0 μB in PBEsol and 0.0 μB in LDA. Other samples, in r²SCAN: 5 (0.35 J/m² higher) and 5.06 (0.71 J/m² higher).", "r²SCAN": 4.36, "PBEsol": 3.98, "LDA": 3.95}, {"member": "Rh(111)", "note": "The film is disordered, apart from any layering: in its most ordered slice of 16 heavy atoms, the strongest Bragg peak off the normal has 0.75 of a lattice's amplitude, against 0.69 for random places. Of its 17 O atoms, the lower lead bonds to none and the upper to none. Of its 17 N atoms, the lower lead bonds to none and the upper to 2. r²SCAN's resistance is with spin, and with moments of up to 0.3 μB at or near the film. Without spin the same structure has 5.45 fΩ m² (7% less). PBEsol and LDA lost those moments, which may be an artefact of r²SCAN, so the value without spin is the one to compare across methods. In PBEsol and LDA: some or all of the moments that the run started with faded. The largest moment between the leads is 0.3 μB in r²SCAN, 0.0 μB in PBEsol and 0.0 μB in LDA. Other samples, in r²SCAN: 8.77 (0.45 J/m² higher) and 6.02 (0.71 J/m² higher).", "r²SCAN": 5.85, "PBEsol": 4.77, "LDA": 4.68}, {"member": "Ru(0001)", "note": "The film is partly ordered: in its most ordered slice of 16 heavy atoms, the strongest Bragg peak off the normal has 0.86 of a lattice's amplitude, against 0.70 for random places. Of its 17 O atoms, the lower lead bonds to none and the upper to none. Of its 17 N atoms, the lower lead bonds to 1 and the upper to none. r²SCAN's resistance is with spin, and with moments of up to 0.2 μB at or near the film. Without spin the same structure has 6.29 fΩ m² (within 1%). PBEsol and LDA lost those moments, which may be an artefact of r²SCAN, so the value without spin is the one to compare across methods. In PBEsol and LDA: some or all of the moments that the run started with faded. The largest moment between the leads is 0.2 μB in r²SCAN, 0.0 μB in PBEsol and 0.0 μB in LDA. Other samples, in r²SCAN: 6.54 (0.03 J/m² higher) and 5.06 (0.15 J/m² higher).", "r²SCAN": 6.24, "PBEsol": 5.59, "LDA": 5.44}, {"member": "RuAl(110)", "note": "The film is partly ordered: in its most ordered slice of 16 heavy atoms, the strongest Bragg peak off the normal has 0.92 of a lattice's amplitude, against 0.69 for random places. Of its 17 O atoms, the lower lead bonds to none and the upper to none. Of its 17 N atoms, the lower lead bonds to 1 and the upper to none. Other samples, in r²SCAN: 6.93 (0.29 J/m² higher, and with moments of up to 0.2 μB) and 8.32 (0.38 J/m² higher).", "r²SCAN": 7.59, "PBEsol": 6.55, "LAK": 8.14}, {"member": "W(110)", "note": "The film is disordered, apart from any layering: in its most ordered slice of 16 heavy atoms, the strongest Bragg peak off the normal has 0.85 of a lattice's amplitude, against 0.71 for random places. Of its 19 O atoms, the lower lead bonds to 2 and the upper to 1. Of its 19 N atoms, the lower lead bonds to 4 and the upper to 3. So its formula is only what was put in, and its own metal has less N to itself than in bulk Ti2ON. r²SCAN's resistance is with spin, and with moments of up to 0.2 μB at or near the film. Without spin the same structure has 5.68 fΩ m² (10% less). PBEsol and LDA lost those moments, which may be an artefact of r²SCAN, so the value without spin is the one to compare across methods. In PBEsol and LDA: some or all of the moments that the run started with faded. The largest moment between the leads is 0.2 μB in r²SCAN, 0.0 μB in PBEsol and 0.0 μB in LDA. Other samples, in r²SCAN: 5.93 (0.01 J/m² higher) and 6.27 (0.26 J/m² higher).", "r²SCAN": 6.31, "PBEsol": 5.09, "LDA": 4.96}], "agreement": {"margin": 0.02, "all methods": {"on_each_member's_sign": {"agree": 8, "disagree": 0}, "on_each_pair's_order": {"agree": 25, "disagree": 2, "too_close_to_tell": 1}}, "PBEsol against r²SCAN": {"on_each_member's_sign": {"agree": 8, "disagree": 0}, "on_each_pair's_order": {"agree": 25, "disagree": 2, "too_close_to_tell": 1}, "mean_difference": -0.915, "mean_absolute_difference_as_percent_of_the_mean_size": 16.1, "mean_absolute_difference_in_changes_between_members_as_percent_of_their_mean_size": 36.1}, "LDA against r²SCAN": {"on_each_member's_sign": {"agree": 7, "disagree": 0}, "on_each_pair's_order": {"agree": 19, "disagree": 2}, "mean_difference": -0.977, "mean_absolute_difference_as_percent_of_the_mean_size": 18.0, "mean_absolute_difference_in_changes_between_members_as_percent_of_their_mean_size": 46.4}}}, {"quantity": "the least rigid work of separation that was found, in J/m²", "methods_and_checks": ["Plane-wave DFT, at 0 K, with the other methods as single points. Each quenched film is another random sample. In our first ten, a film's three samples spanned a median 19% in resistance, and 5% (but up to 42%) in rigid work. So a difference of that size between members may be chance, however well the methods agree on it. The stack is parted at the weakest rigid cut that was found, which may run through the film, along one of its faces or just inside a lead. The rigid work of separation leaves each half's atoms as they were. Works of adhesion missed our lab check, on 12 similar pairs, nearly all with Cu. Clean cells at 0 K differed from the measurements, most of which were made hot, by 99% of their size on average (10 too high)."], "members": [{"member": "Cu(111)", "note": "The film is disordered, apart from any layering: in its most ordered slice of 16 heavy atoms, the strongest Bragg peak off the normal has 0.82 of a lattice's amplitude, against 0.69 for random places. Of its 17 O atoms, the lower lead bonds to none and the upper to none. Of its 17 N atoms, the lower lead bonds to none and the upper to 2. The cut parts the whole film cleanly from the lower lead. Other samples, in r²SCAN: 2.24 and 2.35.", "r²SCAN": 2.69, "PBEsol": 2.88, "RPBE": 2.09}, {"member": "Ir(111)", "note": "The film is disordered, apart from any layering: in its most ordered slice of 16 heavy atoms, the strongest Bragg peak off the normal has 0.77 of a lattice's amplitude, against 0.68 for random places. Of its 17 O atoms, the lower lead bonds to none and the upper to none. Of its 17 N atoms, the lower lead bonds to 2 and the upper to 1. The cut leaves 11 Ti + 5 N + 5 O of the film below it and 23 Ti + 12 N + 12 O above. Other samples, in r²SCAN: 3.86 and 3.89.", "r²SCAN": 3.79, "PBEsol": 3.94, "RPBE": 2.92}, {"member": "Mo(110)", "note": "The film is disordered, apart from any layering: in its most ordered slice of 16 heavy atoms, the strongest Bragg peak off the normal has 0.83 of a lattice's amplitude, against 0.69 for random places. Of its 19 O atoms, the lower lead bonds to 1 and the upper to 4. Of its 19 N atoms, the lower lead bonds to 3 and the upper to 1. The cut parts the whole film cleanly from the upper lead. Other samples, in r²SCAN: 4.43 and 3.96.", "r²SCAN": 4.35, "PBEsol": 4.58, "RPBE": 3.65}, {"member": "NiAl(110)", "note": "The film is disordered, apart from any layering: in its most ordered slice of 16 heavy atoms, the strongest Bragg peak off the normal has 0.82 of a lattice's amplitude, against 0.73 for random places. Of its 21 O atoms, the lower lead bonds to 1 and the upper to none. Of its 21 N atoms, the lower lead bonds to 1 and the upper to 2. The cut parts the whole film cleanly from the upper lead. Other samples, in r²SCAN: 2.72 and 2.95.", "r²SCAN": 2.87, "PBEsol": 3.07, "RPBE": 2.35}, {"member": "Rh(111)", "note": "The film is disordered, apart from any layering: in its most ordered slice of 16 heavy atoms, the strongest Bragg peak off the normal has 0.75 of a lattice's amplitude, against 0.69 for random places. Of its 17 O atoms, the lower lead bonds to none and the upper to none. Of its 17 N atoms, the lower lead bonds to none and the upper to 2. The cut leaves the film whole, and tears 12 Rh from the lower lead (whose planes have 12). Other samples, in r²SCAN: 3.47 and 3.54.", "r²SCAN": 3.46, "PBEsol": 3.88, "RPBE": 2.73}, {"member": "Ru(0001)", "note": "The film is partly ordered: in its most ordered slice of 16 heavy atoms, the strongest Bragg peak off the normal has 0.86 of a lattice's amplitude, against 0.70 for random places. Of its 17 O atoms, the lower lead bonds to none and the upper to none. Of its 17 N atoms, the lower lead bonds to 1 and the upper to none. The cut leaves 24 Ti + 13 N + 12 O of the film below it and 10 Ti + 5 O + 4 N above. Other samples, in r²SCAN: 2.50 and 4.56.", "r²SCAN": 3.68, "PBEsol": 3.8, "RPBE": 2.87}, {"member": "RuAl(110)", "note": "The film is partly ordered: in its most ordered slice of 16 heavy atoms, the strongest Bragg peak off the normal has 0.92 of a lattice's amplitude, against 0.69 for random places. Of its 17 O atoms, the lower lead bonds to none and the upper to none. Of its 17 N atoms, the lower lead bonds to 1 and the upper to none. The cut leaves 8 Ti + 5 N + 3 O of the film below it and 26 Ti + 14 O + 12 N above. Other samples, in r²SCAN: 3.58 and 3.67.", "r²SCAN": 3.83, "PBEsol": 3.87, "RPBE": 2.9}, {"member": "W(110)", "note": "The film is disordered, apart from any layering: in its most ordered slice of 16 heavy atoms, the strongest Bragg peak off the normal has 0.85 of a lattice's amplitude, against 0.71 for random places. Of its 19 O atoms, the lower lead bonds to 2 and the upper to 1. Of its 19 N atoms, the lower lead bonds to 4 and the upper to 3. So its formula is only what was put in, and its own metal has less N to itself than in bulk Ti2ON. The cut leaves 10 Ti + 6 N + 5 O of the film below it and 28 Ti + 14 O + 13 N above. Other samples, in r²SCAN: 4.17 and 3.56.", "r²SCAN": 4.02, "PBEsol": 4.06, "RPBE": 3.03}], "agreement": {"margin": 0.05, "all methods": {"on_each_member's_sign": {"agree": 8, "disagree": 0}, "on_each_pair's_order": {"agree": 23, "disagree": 1, "too_close_to_tell": 4}}, "PBEsol against r²SCAN": {"on_each_member's_sign": {"agree": 8, "disagree": 0}, "on_each_pair's_order": {"agree": 25, "disagree": 1, "too_close_to_tell": 2}, "mean_difference": 0.174, "mean_absolute_difference_as_percent_of_the_mean_size": 4.8, "mean_absolute_difference_in_changes_between_members_as_percent_of_their_mean_size": 20.9}, "RPBE against r²SCAN": {"on_each_member's_sign": {"agree": 8, "disagree": 0}, "on_each_pair's_order": {"agree": 25, "disagree": 0, "too_close_to_tell": 3}, "mean_difference": -0.769, "mean_absolute_difference_as_percent_of_the_mean_size": 21.4, "mean_absolute_difference_in_changes_between_members_as_percent_of_their_mean_size": 29.7}}}]}